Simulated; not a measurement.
{"formula": "Fe3Ga", "space_group": "Fm-3m", "property": "relaxed structure and ground state", "method": {"name": "optB88-vdW", "program": "VASP 6.6.1", "in_general": "The crystal is relaxed with density functional theory in VASP, a plane-wave PAW code, using optB88-vdW, a nonlocal van der Waals functional, with spin. DFT starts from a learned potential's guess (PET-MAD or PET-OMat) where that lies near the starting structure, and from the starting structure too where the guess goes far. A few collinear magnetic orders are tried wherever a moment survives, and the relaxation keeps the starting symmetry unless such an order lowers it. All this is at 0 K, for perfectly ordered crystals, without zero-point energy, spin–orbit coupling or a Hubbard U. VASP gives the energies, forces and stresses, and our own optimiser moves the atoms and the cell, with the stress corrected for the finite cutoff.", "caveats": ["This functional's exchange is a GGA's, which makes a magnetic insulator's gap far too narrow, or closes it. In our test rev-vdW-DF2 gave NiCl₂ 1.0 eV, where HSE06 gave 4.2.", "Fe–Ga crystals of this composition are usually body-centred cubic, and only partly ordered. This is their fully ordered form, in Fm-3m, with the same cubic axes."]}, "notes": ["This functional's exchange is a GGA's, which makes a magnetic insulator's gap far too narrow, or closes it. In our test rev-vdW-DF2 gave NiCl₂ 1.0 eV, where HSE06 gave 4.2."], "structure": {"cell": {"a": 5.74}, "sites": [["Fe", "4a", 0, 0, 0], ["Fe", "8c", 0.25, 0.25, 0.25], ["Ga", "4b", 0.5, 0.5, 0.5]], "relaxed_in": "optB88-vdW", "starting_structure": "a calculated one from the Materials Project", "before_relaxation": {"space_group": "Fm-3m", "cell": {"a": 5.783}, "sites": [["Fe", "4a", 0, 0, 0], ["Fe", "8c", 0.25, 0.25, 0.25], ["Ga", "4b", 0.5, 0.5, 0.5]]}}, "values": {"volume_Å3_per_atom": 11.82, "density_g_per_cm3": 8.33, "formation_energy_eV_per_atom": -0.065, "band_gap_eV": 0.0, "magnetic_order": "ferromagnetic", "net_spin_moment_μB_per_formula_unit": 6.03, "largest_atomic_spin_moment_μB": 2.42}, "notes_on_the_results": {"notes": ["Relaxed Fe₃Ga: space group Fm-3m, 4 atoms in the primitive cell, 11.82 Å³ per atom, 8.33 g/cm³", "Neighbours: Fe1 has 8 Fe at 2.49 Å and 6 Ga at 2.87 Å. Fe2 has 4 Ga at 2.49 Å and 10 Fe (4 at 2.49 and 6 at 2.87 Å). Ga has 14 Fe (8 at 2.49 and 6 at 2.87 Å).", "Formation energy: −0.065 eV per atom, from ferromagnetic bcc Fe (space group Im-3m) and α-Ga (space group Cmce).", "Magnetism: ferromagnetic, with a net moment of 6.03 μB per formula unit (μ₀M = 1.485 T). The moments within atomic spheres, whose radii are about 0.4 of each atom's shortest bond and so grow with it, are Fe1 2.42, Fe2 1.91, Ga −0.07 μB.", "This is the lowest state found from 13 collinear starts (one more did not converge). On the structure relaxed from parallel spins, rougher runs with fewer k-points give the states these energies in meV per Fe, by the share of pairs that are opposed: parallel, 0; 1/4 of Fe1–Fe2 at 2.49 Å and half of Fe2–Fe2 at 2.87 Å, +60; 1/4 of Fe1–Fe2 at 2.49 Å and 1/3 of Fe2–Fe2 at 2.87 Å, +70. With each relaxed and with the full k-points, the best other state of this shape lies 55 meV per Fe higher. One opposed order ends in a cell of another shape, which differs from this one by a strain of up to 9%, and lies 45 meV per Fe above this state. That isn't a coupling of the spins, and isn't counted as one. An order that turns over less often, as with two layers up and two down, or unevenly, as with one spin in four, lies closer to parallel spins, at +45 meV per Fe with the full k-points, but isn't counted as the best other state. The list leaves out further states, from +91 up.", "Band gap (optB88-vdW): none, so it is a metal. The density of states at the Fermi level, averaged over about 0.1 eV, is 0.76 per eV per atom. Its spin polarisation is 40%, in favour of the minority spin."]}, "run_times": {"this_calculation": ["VASP, optB88-vdW single point, 15 runs: from 18 s (4 atoms, 8×8×8 k-mesh, light settings) to 9.3 min (4 atoms, 8×8×8 k-mesh, spin-polarised, light settings) on 16 vCPUs, summing to 34 min.", "VASP, optB88-vdW single point, 2 runs (16 atoms, spin-polarised): 4.9 min (128 k-points, light settings) and 13 min (240 k-points) on 32 vCPUs (AMD EPYC).", "The learned potential PET-OMat, finite-difference Hessian to precondition DFT's relaxation, 8 runs: from 7 s (4 atoms) to 13 s (8 atoms) on 4 vCPUs, summing to 74 s.", "VASP, optB88-vdW relaxation, 5 runs (spin-polarised): from 88 s (4 atoms, 432 k-points, 3 steps) to 36 min (8 atoms, 216 k-points, 7 steps) on 16 vCPUs, summing to 54 min.", "VASP, optB88-vdW relaxation, 3 runs (16 atoms, spin-polarised): from 13 min (108 k-points, 3 steps) to 24 min (240 k-points, 3 steps) on 32 vCPUs (AMD EPYC), summing to 60 min.", "VASP, optB88-vdW single point, with its SCF unconverged, 2 runs (4 atoms, 8×8×8 k-mesh, spin-polarised, light settings): 11 to 14 min each on 16 vCPUs (AMD EPYC).", "VASP, check of an input that wasn't run, unfinished: 2 s on 16 vCPUs (AMD EPYC).", "VASP, optB88-vdW single point with band energies (4 atoms, 13×13×13 k-mesh, bands at 96 k-points, spin-polarised): 98 s on 16 vCPUs (AMD EPYC).", "Together these used 72 vCPU-hours."]}}